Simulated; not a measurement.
{"formula": "Cs2NaAl3F12", "space_group": "R-3m", "property": "band gap", "method": {"name": "HSE06, without phonons or spin–orbit coupling, but for the values that name the coupling", "program": "dft"}, "notes": ["HSE06's band edges were sought on its k-mesh, at points where the ground state's bands lie at or near their edges, and where its own levels pointed to a narrower gap. So a place that symmetry doesn't fix is usually taken from those bands, and is only rough.", "Coordinates of k are in the reciprocal axes of the conventional cell."], "values": {"band_gap_eV": 9.45, "gap_type": "indirect", "valence_top_at": "near k = (0, 0.22, 0.94)", "conduction_bottom_at": "Γ", "least_direct_gap_eV": 9.48, "least_direct_gap_at": "Γ", "band_gap_with_spin_orbit_eV": 9.45}, "structure": {"cell": {"a": 7.026, "c": 18.229}, "sites": [["Cs", "6c", 0, 0, 0.3785], ["Na", "3a", 0, 0, 0], ["Al", "9d", 0.5, 0, 0.5], ["F", "18h", 0.1251, 0.8749, 0.173], ["F", "18h", 0.1545, 0.8455, 0.9295]], "relaxed_in": "r²SCAN", "starting_structure": "a measured one from the Crystallography Open Database"}, "ground_state": {"method": "r²SCAN", "program": "dft", "energy_above_hull_meV_per_atom": 0, "band_gap_eV": 8.15, "magnetic_order": "none"}, "notes_on_the_results": {"notes": ["Spin–orbit coupling doesn't change the gap in r²SCAN on this structure, and so is taken not to change HSE06's."], "on_the_method": {"known_error": "In our tests on 19 halides to which it gave over 6 eV, HSE06 was 2 eV narrower than the measured gap on average."}}, "run_times": {"this_property": ["HSE06 single point with band energies (18 atoms, 25 k-points, bands at 4 k-points): 18 s on 16 vCPUs (AMD EPYC).", "r²SCAN+SOC single point with band energies (18 atoms, 50 k-points, with a search for the band edges over many further k-points): 12 s on 16 vCPUs (AMD EPYC).", "Together these used 8.0 vCPU-minutes.", "Of these, the runs added for a study of the band edges with spin–orbit coupling (methods run: r²SCAN+SOC) used 3.2 vCPU-minutes.", "A calculation may also rest on runs that weren't added for it."]}}